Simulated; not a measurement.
{"material": "amorphous Si₄₂C₃₄N₂₄ at 2.856 g/cm³", "family": "covalent amorphous films", "design": {"base": "Si", "second": "N", "second_percent": 24, "third": "C", "third_percent": 34, "fourth": null, "fourth_percent": 0, "packing": 101}, "nominal_atomic_percent": {"C": 34.0, "N": 24.0, "Si": 42.0}, "method": "One cell of this glass, which learned potentials quenched from the melt and DFT then relaxed. One cell's values scatter about the glass's. Springs hindered gas molecules from forming while it was hot, and where there is Si they also hinder any O from bonding to C or H. The density is an input. So fast a quench leaves far more dangling bonds than a real film has, and the composition may really crystallise or unmix. VASP then calculated the cells in r²SCAN+rVV10 at one k-point, without spin. A cell counts as relaxed if no force is over 0.15 eV/Å. A learned potential proposes how the ions follow a strain or a field, and directions in which it slides are pinned. That can leave one cell's modulus a fifth too high. The moduli are Voigt's averages, an upper bound. Neighbours are counted within 0.4 Å of the sum of their covalent radii but not across four-membered rings, and their means are over the atoms other than hydrogen. The mean bond length averages each kind of bond's median, and leaves out bonds to hydrogen. The formation energy is from the elements' crystals and molecules, whose runs had their own cutoff and k-meshes, with no correction. The electrons' responses are plain r²SCAN's. The spectrum is of independent electrons on a finer mesh, with the empty bands raised by HSE06's shift. The index is at 633 nm, from ε∞ in a finite field, with that spectrum's dispersion. A defect's absorption can pull a cell's index below √ε∞.", "check_against_measurements": {"summary": "Against measurements on deposited films, at their measured densities, this method's mean error, and its root-mean-square error in a change, were: Young's modulus 15% high and 31% (9 cases, and 4 with no value); index 31% high and 76% (10 cases, and 7 with no value); dielectric constant κ 4% low and 23% (13 cases, and 1 with no value). Over amorphous materials of all sorts, they were 1% high and 2% for 50 bond lengths, and 1% high and 13% for 53 coordination numbers. The index did no better than predicting no change. No formation energy or thermal conductivity was compared.", "properties": {"Young's modulus": {"bar": "missed, with an error in a change of 31%, against a bar of 22% and 143% for predicting no change", "least_change_taken_as_resolved": "37%"}, "dielectric constant κ": {"bar": "missed, with an error in a change of 23%, against a bar of 15% and 40% for predicting no change", "least_change_taken_as_resolved": "27%"}, "mean bond length": {"bar": "missed, with an error in a change of 2.7% among films, against a bar of 2% and 22% for predicting no change", "least_change_taken_as_resolved": "4%"}, "mean coordination number": {"bar": "missed, with an error in a change of 13% (15% among films), against a bar of 10% and 69% for predicting no change", "least_change_taken_as_resolved": "17%"}}, "failed": {"refractive index": "an error in a change of 76%, against a bar of 3.5% and 18% for predicting no change"}}, "atoms_in_the_cell": {"C": 34, "N": 24, "Si": 42}, "density_g_per_cm3": 2.856, "youngs_modulus_gpa": 273.381, "mean_coordination": 3.64, "mean_bond_length_angstrom": 1.815, "formation_energy_ev_per_atom": -0.233, "pressure_gpa": -1.735, "static_dielectric_constant": 9.947, "refractive_index": 2.53, "bulk_modulus_gpa": 168.988, "shear_modulus_gpa": 111.096, "electronic_dielectric_constant": 5.857, "hse06_gap_between_levels_at_gamma_ev": 1.548, "failures": [], "structure_from_the_learned_potential": {"cubic_cell_side_angstrom": 10.381, "positions_angstrom": {"C": [[5.204, 5.253, 6.853], [10.0, 9.427, 3.48], [8.352, 3.344, 8.777], [0.743, 0.4, 6.574], [8.888, 1.19, 5.862], [1.703, 8.151, 1.589], [1.055, 9.743, 9.216], [8.469, 1.444, 2.727], [0.887, 2.7, 5.977], [3.907, 0.4, 5.896], [0.717, 2.387, 9.613], [1.635, 6.618, 9.221], [7.985, 1.836, 1.665], [7.654, 3.528, 7.623], [1.782, 8.009, 5.382], [4.8, 7.294, 4.883], [9.458, 6.5, 4.022], [4.645, 6.639, 7.341], [2.086, 8.163, 6.857], [9.388, 8.239, 7.901], [2.541, 9.463, 9.638], [6.109, 10.313, 2.054], [4.767, 7.82, 6.4], [10.268, 1.605, 6.768], [7.514, 8.726, 5.294], [0.754, 5.588, 1.54], [1.95, 5.408, 4.382], [1.272, 3.579, 9.898], [3.837, 9.821, 8.773], [2.208, 8.109, 2.843], [5.786, 7.745, 7.559], [2.213, 0.56, 3.879], [5.397, 9.94, 3.164], [7.215, 7.813, 2.601]], "N": [[6.713, 5.605, 9.352], [4.38, 7.34, 10.181], [6.195, 2.331, 5.417], [0.37, 5.8, 6.615], [0.86, 0.595, 1.357], [3.222, 1.763, 10.358], [9.591, 5.649, 9.407], [5.975, 1.435, 9.931], [6.694, 9.17, 9.902], [7.912, 6.038, 6.565], [0.875, 3.158, 3.018], [5.476, 5.522, 1.562], [4.543, 4.214, 4.055], [6.849, 5.454, 4.054], [3.097, 4.111, 1.727], [9.089, 9.063, 0.722], [6.503, 0.376, 7.408], [8.762, 0.503, 9.068], [2.672, 4.75, 7.328], [5.504, 2.754, 2.271], [8.814, 3.765, 4.923], [4.187, 4.428, 9.606], [8.209, 5.342, 1.418], [4.482, 2.36, 7.819]], "Si": [[10.321, 6.598, 8.163], [2.723, 6.511, 7.76], [3.628, 9.254, 6.926], [2.605, 7.783, 10.332], [0.144, 9.388, 1.652], [6.902, 6.005, 2.38], [7.735, 10.241, 6.295], [5.271, 1.411, 6.619], [8.173, 4.927, 10.017], [7.671, 7.705, 6.934], [9.621, 5.804, 2.262], [1.749, 4.614, 2.694], [4.152, 4.056, 7.856], [9.587, 9.373, 9.455], [8.295, 5.421, 4.971], [4.067, 0.576, 4.035], [1.415, 9.234, 4.074], [0.741, 5.314, 10.157], [2.971, 7.099, 4.233], [6.828, 5.154, 7.634], [8.657, 8.185, 3.848], [4.378, 1.263, 9.224], [9.453, 0.753, 4.061], [7.823, 2.72, 5.928], [0.631, 6.545, 5.05], [1.082, 1.471, 2.805], [7.326, 9.063, 1.188], [9.607, 1.98, 8.62], [10.293, 2.943, 4.434], [6.03, 8.402, 3.981], [1.492, 4.484, 6.182], [5.172, 2.572, 4.004], [5.154, 5.756, 10.235], [5.342, 5.437, 4.956], [5.223, 8.528, 9.208], [6.227, 1.591, 1.263], [1.671, 0.847, 10.209], [7.041, 0.345, 9.109], [3.009, 3.484, 0.131], [4.663, 4.233, 2.33], [0.714, 9.241, 7.455], [2.088, 1.161, 5.68]]}}, "structure_relaxed_by_dft": {"cubic_cell_side_angstrom": 10.381, "positions_angstrom": {"C": [[5.211, 5.243, 6.848], [9.992, 9.426, 3.46], [8.358, 3.323, 8.814], [0.728, 0.359, 6.525], [8.916, 1.202, 5.895], [1.701, 8.139, 1.577], [0.977, 9.713, 9.224], [8.437, 1.446, 2.814], [0.894, 2.689, 5.974], [3.912, 0.396, 5.887], [0.793, 2.336, 9.563], [1.616, 6.634, 9.203], [7.993, 1.841, 1.731], [7.674, 3.528, 7.646], [1.792, 8.019, 5.388], [4.806, 7.282, 4.884], [9.458, 6.501, 3.999], [4.663, 6.627, 7.337], [2.076, 8.16, 6.868], [9.316, 8.254, 7.885], [2.549, 9.545, 9.691], [6.118, 10.313, 2.054], [4.734, 7.806, 6.376], [10.258, 1.583, 6.769], [7.504, 8.749, 5.278], [0.746, 5.563, 1.531], [1.941, 5.385, 4.395], [1.296, 3.564, 9.864], [3.832, 9.839, 8.765], [2.173, 8.079, 2.845], [5.777, 7.734, 7.548], [2.212, 0.565, 3.876], [5.379, 9.943, 3.146], [7.207, 7.813, 2.596]], "N": [[6.702, 5.618, 9.349], [4.349, 7.349, 10.154], [6.197, 2.302, 5.419], [0.368, 5.819, 6.606], [0.854, 0.597, 1.351], [3.287, 1.783, 0.042], [9.579, 5.685, 9.396], [6.009, 1.449, 9.943], [6.682, 9.163, 9.903], [7.904, 6.028, 6.534], [0.845, 3.143, 3.018], [5.455, 5.542, 1.56], [4.547, 4.212, 4.062], [6.851, 5.442, 4.04], [3.093, 4.098, 1.743], [9.069, 9.05, 0.73], [6.515, 0.376, 7.417], [8.745, 0.498, 9.07], [2.676, 4.751, 7.332], [5.518, 2.764, 2.282], [8.82, 3.754, 4.924], [4.188, 4.446, 9.605], [8.193, 5.35, 1.4], [4.503, 2.364, 7.835]], "Si": [[10.318, 6.637, 8.158], [2.738, 6.505, 7.765], [3.615, 9.26, 6.936], [2.565, 7.813, 10.323], [0.157, 9.375, 1.62], [6.893, 6.007, 2.373], [7.757, 10.253, 6.314], [5.262, 1.395, 6.631], [8.171, 4.94, 10.009], [7.648, 7.692, 6.91], [9.611, 5.834, 2.225], [1.735, 4.609, 2.694], [4.16, 4.058, 7.866], [9.572, 9.359, 9.455], [8.303, 5.415, 4.944], [4.061, 0.583, 4.03], [1.393, 9.235, 4.086], [0.732, 5.286, 10.135], [2.968, 7.087, 4.236], [6.833, 5.16, 7.632], [8.649, 8.182, 3.834], [4.395, 1.276, 9.257], [9.468, 0.708, 4.107], [7.829, 2.72, 5.948], [0.629, 6.55, 5.035], [1.136, 1.479, 2.755], [7.327, 9.048, 1.186], [9.633, 1.957, 8.636], [10.284, 2.913, 4.441], [6.025, 8.404, 3.978], [1.497, 4.49, 6.178], [5.175, 2.581, 4.01], [5.143, 5.772, 10.226], [5.349, 5.441, 4.959], [5.206, 8.541, 9.196], [6.237, 1.6, 1.27], [1.726, 0.811, 10.206], [7.041, 0.341, 9.113], [3.022, 3.486, 0.136], [4.659, 4.244, 2.331], [0.687, 9.234, 7.483], [2.086, 1.135, 5.683]]}}, "run_times": ["melt and quenches on learned NEPs in LAMMPS, and an anneal on PET-MAD-S 1.6, 6 runs (100 atoms): 5,382 to 5,522 s each on 4 vCPUs (AMD EPYC).", "r²SCAN+rVV10 relaxation in VASP, 6 runs (100 atoms): 469 to 892 s each on 16 vCPUs (AMD EPYC).", "r²SCAN response to a field in VASP, with no result: 109 s on 16 vCPUs (Intel Xeon).", "r²SCAN+rVV10 elastic constants in VASP, 6 runs (100 atoms): 547 to 1,060 s each on 16 vCPUs (AMD EPYC, Intel Xeon).", "HSE06 levels in VASP, 4 runs (100 atoms): 62 to 1,413 s each on 16 vCPUs (AMD EPYC, Intel Xeon).", "r²SCAN optical spectrum in VASP, 4 runs (100 atoms): 257 to 621 s each on 16 vCPUs (AMD EPYC, Intel Xeon).", "r²SCAN response to a field in VASP, 3 runs (100 atoms): 538 to 3,689 s each on 16 vCPUs (AMD EPYC, Intel Xeon).", "r²SCAN+rVV10 force constants in VASP, 3 runs (100 atoms): 676 to 877 s each on 16 vCPUs (AMD EPYC)."]}